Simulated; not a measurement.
{"formula": "CaInNpCl6", "space_group": "P-31c", "property": "Bader charges", "method": {"name": "r²SCAN+U (U = 1 eV on Np), with Bader's analysis of the density", "program": "our DFT code", "known_error": "In our tests on over 100 crystals, our DFT code's and VASP's mean charges of an element differed by 0.01 e in the median, and by about 0.3 e at most, in perchlorates, where our DFT code's match a calculation with all the electrons."}, "notes": ["A Bader charge is not an oxidation state: in a salt it's usually smaller, and in an alloy it also counts how the atoms share the space.", "Our own script averages the atoms' charges, and gives any maximum of the density on a bond between two like atoms of a non-metal or metalloid to those atoms.", "The values leave out spin–orbit coupling.", "The remaining notes are on the crystal's structure and ground state.", "The ground state's moments on neptunium are the spins alone, without the orbital moments that spin–orbit coupling brings. The real moments on neptunium, and their order, may be quite different, or they may vanish.", "With spin–orbit coupling a gap in r²SCAN+U is usually too narrow, so it needn't be nearer the real one than the gap without.", "r²SCAN+U can choose the wrong magnetic order, or give one to a crystal that really has none."], "caution": "The crystal's structure or ground state is in some doubt; see the notes after the results.", "values": {"mean_charges_e": {"Ca": 1.6, "In": 0.85, "Np": 2.12, "Cl": -0.76}, "mean_basin_volumes_Å3": {"Ca": 13.2, "In": 33.4, "Np": 21.6, "Cl": 36.8}}, "structure": {"cell": {"a": 7.26, "c": 13.132}, "sites": [["Ca", "2c", "1/3", "2/3", 0.25], ["In", "2b", 0, 0, 0], ["Np", "2d", "2/3", "1/3", 0.25], ["Cl", "12i", -0.0027, 0.3656, 0.6357]], "relaxed_in": "r²SCAN+U (U = 1 eV on Np)", "starting_structure": "a calculated one from the Alexandria database"}, "ground_state": {"method": "r²SCAN+U", "program": "our DFT code", "energy_above_hull_meV_per_atom": 52, "magnetic_order": "ferromagnetic", "kind_of_order_is_decided_in_this_method": false}, "notes_on_the_results": {"notes": ["The basins leave out 4% of the cell, where the density is under 0.001 electrons per bohr³.", "The remaining notes are on the crystal's structure and ground state.", "The magnetic order is undecided, since the lowest states are too close to rank with confidence. The spins lie 7.3 Å or more apart and hardly couple, so they would be paramagnetic at all but the lowest temperatures."]}, "run_times": {"this_property": ["Our DFT code, r²SCAN+U single point with Bader charges (18 atoms, 75 k-points, spin-polarised): 43 s on 16 vCPUs (Intel Xeon)."]}}